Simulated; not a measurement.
{"formula": "Ba2SrMoO6", "space_group": "C2/m", "property": "electronic permittivity and Born charges", "method": {"name": "HSE06 perturbation theory, with the ions held, on the structure from r²SCAN", "program": "dft", "known_error": "In our tests of HSE06 on 19 crystals without moments, the electronic permittivity was typically 2% from the measured one, and at worst 35% too low."}, "notes": ["The indices and the reflectance, at normal incidence, hold well below the gap and above the vibrations, and the polarisability is by Clausius and Mossotti's relation. A single permittivity is a mean over directions, and the single index and the reflectance follow from the mean electronic permittivity. The principal indices are listed lowest first, and the birefringence is their spread.", "Tensors have x along a and y in the plane of a and b, and a Born tensor is that of the atom at its site's listed position, with a row for each direction of the field. An element's sites are numbered in the structure's order.", "The structure's stability wasn't tested in HSE06.", "The remaining notes are on the crystal's structure and ground state.", "The gap in r²SCAN is typically 20 to 30% too narrow, by our tests."], "structure": {"cell": {"a": 10.422, "b": 6.023, "c": 6.133, "beta": 124.99}, "sites": [["Ba", "4i", 0.2476, 0, 0.7404], ["Sr", "2a", 0, 0, 0], ["Mo", "2d", 0, 0.5, 0.5], ["O", "4i", 0.2818, 0, 0.209], ["O", "8j", 0.0407, 0.2747, 0.3238]], "relaxed_in": "r²SCAN", "starting_structure": "a calculated one from the Alexandria database"}, "values": {"electronic_permittivity": 4.13, "refractive_index": 2.03, "principal_refractive_indices": [2.029, 2.031, 2.036], "birefringence": 0.007, "reflectance_below_the_gap": 0.116, "electronic_polarisability_Å3_per_formula_unit": 19.2, "electronic_permittivity_tensor": [[4.14, 0, -0.01], [0, 4.12, 0], [-0.01, 0, 4.13]], "born_charges_e": [{"site": "Ba", "mean": 2.73, "tensor": [[2.71, 0, 0.02], [0, 2.74, 0], [-0.2, 0, 2.75]]}, {"site": "Sr", "mean": 3.17, "tensor": [[3.12, 0, -0.33], [0, 3.09, 0], [0.28, 0, 3.3]]}, {"site": "Mo", "mean": 7.33, "tensor": [[7.49, 0, -0.17], [0, 7.29, 0], [0.29, 0, 7.21]]}, {"site": "O1", "mean": -2.66, "tensor": [[-2.9, 0, -1.23], [0, -1.7, 0], [-1.31, 0, -3.39]]}, {"site": "O2", "mean": -2.66, "tensor": [[-2.56, 0.99, 0.73], [0.99, -3.11, -0.81], [0.61, -0.78, -2.31]]}]}, "ground_state": {"method": "r²SCAN", "program": "dft", "energy_above_hull_meV_per_atom": 0, "magnetic_order": "none"}, "run_times": {"this_property": ["HSE06 single point (10 atoms, 3×3×3 k-mesh): 9 s on 16 vCPUs (AMD EPYC).", "HSE06 DFPT permittivity and Born charges with their ground state (10 atoms, 3×3×3 k-mesh, further k-points of its own for the field's response): 46 s on 16 vCPUs (AMD EPYC).", "Together these used 15 vCPU-minutes."]}}